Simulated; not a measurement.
{"formula": "Na2[B(OH)4]Cl", "space_group": "P4/nmm", "property": "refractive index and optical absorption", "method": {"name": "r²SCAN by independent particles, moved to HSE06's gap, without excitons, local fields, phonons or spin–orbit coupling", "program": "dft", "known_error": "In our tests on 54 crystals with direct gaps over 1.2 eV, it missed the refractive index measured below the gap by 3% on average, while Abbe numbers were about a quarter too high, and absorption near the edge was often only half the measured."}, "notes": ["The onsets share the error of HSE06's gap. In our tests on 19 crystals other than halides to which it gave over 6 eV, HSE06 missed the measured gap, mostly an edge of absorption, by 0.65 eV on average, and was usually too narrow.", "The remaining notes are on the crystal's structure and ground state.", "The gap in r²SCAN is typically 20 to 30% too narrow, by our tests."], "values": {"refractive_index_at_long_wavelengths": 1.52, "electronic_permittivity": 2.31, "refractive_index_at_589_nm": 1.53, "refractive_index_at_589_nm_by_polarisation": {"across c": 1.53, "along c": 1.54}, "birefringence_at_long_wavelengths": 0.006, "birefringence_at_589_nm": 0.006, "abbe_number": 71, "onset_of_direct_absorption_at_1_per_μm_eV": 7.42, "onset_above_band_gap_eV": 0.73, "onset_of_direct_absorption_at_10_per_μm_eV": 8.13, "direct_absorption_at_589_nm_per_μm": 0, "efficiency_of_an_ideal_solar_cell_0.5_μm_thick_by_direct_absorption_percent": 0.0}, "measured": ["Measured: refractive index 1.503 (teepleite, at 589 nm, along c).", "Measured: refractive index 1.519 (at 589 nm, in the basal plane).", "Measured: refractive index 1.503 (at 589 nm, along c).", "Measured: refractive index 1.519 (teepleite, at 589 nm, in the basal plane)."], "structure": {"origin_choice": 2, "cell": {"a": 7.222, "c": 4.799}, "sites": [["Na", "4d", 0, 0, 0], ["H", "8i", 0.25, 0.0195, 0.4348], ["B", "2b", 0.75, 0.25, 0.5], ["O", "8i", 0.25, 0.5871, 0.3125], ["Cl", "2c", 0.25, 0.25, 0.7627]], "relaxed_in": "r²SCAN", "starting_structure": "a measured one from the Crystallography Open Database"}, "ground_state": {"method": "r²SCAN", "program": "dft", "energy_above_hull_meV_per_atom": 0, "magnetic_order": "none"}, "notes_on_the_results": {"notes": ["Every transition is moved up by 1.17 eV, which makes the least direct gap 6.70 eV, as in HSE06. That is also its band gap.", "The transition across r²SCAN's least direct gap, at Γ, is forbidden or nearly so: its Kane energy 2|p|²/m is under 0.01 eV. The first transition at that point whose mean Kane energy is 1 eV or more lies 0.71 eV higher.", "Direct absorption that is under 1 per μm, but can still matter in a thick piece, begins at the least direct gap of 6.70 eV.", "Some polarisation reaches 1 per μm at 7.41 eV, and at 7.71 eV all of them do, a spread of 0.30 eV. By axis, it is first reached at 7.41 eV across c and 7.71 eV along c.", "Up to 14 eV, the mean ε₂, smoothed, has a peak of 4.1 at 12.8 eV."]}, "run_times": {"this_property": ["HSE06 single point with band energies (24 atoms, 36 k-points, bands at 4 k-points): 21 s on 16 vCPUs (AMD EPYC).", "r²SCAN single point with independent-particle optics, 2 runs (24 atoms, 72 k-points): 12 s (1 k-point for the optics, 44 empty bands) and 2.8 min (64 empty bands) on 4 vCPUs (AMD EPYC).", "Together these used 17 vCPU-minutes."]}}